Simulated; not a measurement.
{"formula": "ZrTiTe4", "space_group": "P2/m", "property": "phonon-limited electrical resistivity", "method": {"name": "Harmonic phonons and their coupling to the electrons by linear response in PBEsol, with spin–orbit coupling, and then the Boltzmann equation, whose result our own script scales to the converged plasma energy", "program": "dft", "known_error": "In our tests on 16 heavy metals it gave 0.6 to 1.3 times the measured resistivities, and typically 0.85 times."}, "notes": ["The mesh of phonons stands for a supercell 11 Å wide. The electrons' smearing of 0.4 eV, with which the phonons were calculated, can hide a weak charge-density wave. For the sums over the Fermi surface, the phonons and their coupling were interpolated onto a much denser mesh.", "The resistivity that is given without an axis is the inverse of the conductivity's mean over directions, the mean free path is a mean too, and the plasma energy a root mean square.", "In our tests on 19 superconductors, which were without spin–orbit coupling, λ in PBEsol missed the value inferred from experiment by a factor of 1.4 on average.", "It's in PBEsol since we don't run r²SCAN's linear response with spin–orbit coupling."], "caution": "Some of these results are doubtful; see the notes after them.", "values": {"resistivity_300K_microohm_cm": 57, "principal_resistivity_300K_microohm_cm": [45, 45, 120], "directions_of_principal_resistivity": ["along b", "at 1° to a", "at 1° to c"], "resistivity_rise_300K_percent_per_K": 0.36, "resistivity_77K_microohm_cm": 9.8, "resistivity_of_8nm_wire_along_best_of_three_axes_300K_microohm_cm": 65, "current_weighted_mean_free_path_300K_nm": 5.1, "drude_lifetime_300K_fs": 9.8, "electronic_thermal_conductivity_by_wiedemann_franz_300K_W_per_m_K": 13, "plasma_energy_eV": 3.0, "principal_plasma_energy_eV": [1.9, 3.4, 3.4], "directions_of_principal_plasma_energy": ["at 1° to c", "at 1° to a", "along b"], "root_mean_square_fermi_speed_1e6_m_per_s": 0.45, "states_of_both_spins_at_fermi_level_per_eV_per_atom": 0.46, "electron_phonon_coupling_lambda": 0.37, "transport_electron_phonon_coupling": 0.45, "phonon_energy_below_which_half_of_the_transport_coupling_lies_meV": 15, "phonon_energy_below_which_half_of_the_resistivity_at_77K_lies_meV": 14}, "structure": {"cell": {"a": 6.744, "b": 3.889, "c": 6.658, "beta": 90.03}, "sites": [["Zr", "1a", 0, 0, 0], ["Ti", "1e", 0.5, 0.5, 0], ["Te", "2m", 0.344, 0, 0.2556], ["Te", "2n", 0.1768, 0.5, 0.735]], "relaxed_in": "r²SCAN+rVV10", "starting_structure": "a calculated one from the Materials Project"}, "ground_state": {"method": "r²SCAN+rVV10", "program": "dft", "energy_above_hull_meV_per_atom": 15, "magnetic_order": "none"}, "notes_on_the_results": {"notes": ["A separate calculation in r²SCAN, without spin–orbit coupling, gave 150 μΩ cm at 300 K, so either value may be well off.", "The values aren't for the structure given, but for the one to which it relaxes again in PBEsol without dispersion forces or spin–orbit coupling, where its volume is 7.3% smaller.", "In μΩ cm, the resistivity is 1207 times the transport coupling, λ_tr, over the square of the plasma energy in eV, times 0.97 for how fully 300 K excites the phonons, and times 0.96 for the rest: the current favours the states that scatter least, and the bands change within kT of the Fermi level. The rise with temperature and the value at 77 K are by Ziman's formula, which at 77 K lay 10 to 80% above the full Boltzmann equation in our tests.", "The wire is a square one along b, the best of three directions at right angles, whose walls scatter every electron diffusely. Wires in other directions may differ: in our two tests on cubic metals, they gave up to 7% more in NiAl, and about twice as much in ReO₃.", "The mean free path isn't scaled to the converged plasma energy, and its convergence with the mesh for the Fermi surface wasn't checked. With an eighth of the points on the mesh for the Fermi surface, the resistivity comes out 3% lower, and changes by up to 5% along single directions, and the wire's differs by 4%. That is usually mostly the coarser mesh's own error, and no error bar. The full mesh's density of states is within 3% of the converged one. The phonons' own mesh wasn't refined. At q = (0, 0.5, 0), q = (0, 0.5, 0.5), q = (0.5, 0, 0), q = (0.5, 0, 0.5), q = (0.5, 0.5, 0) and q = (0.5, 0.5, 0.5) in the reciprocal axes of the cell that is given, where a distortion would double the primitive cell, the phonons are merely interpolated, so an instability there could be missed."]}, "run_times": {"this_property": ["PBEsol single point (6 atoms, 48 k-points): 6 s on 4 vCPUs (Intel Xeon).", "PBEsol relaxation (6 atoms, 216 k-points, 7 steps): 24 s on 4 vCPUs (Intel Xeon).", "PBEsol relaxation (6 atoms, 560 k-points, 5 steps): 12 s on 16 vCPUs (AMD EPYC).", "PBEsol+SOC DFPT electron–phonon coupling with its ground state, Boltzmann resistivity and Eliashberg equations (6 atoms, 324 k-points, 12-point q-mesh, 6,144-point fine k- and q-mesh): 77 min on 60 vCPUs (Intel Xeon).", "Together these used 77 vCPU-hours."]}}